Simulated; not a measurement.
{"formula": "KTiCl4", "space_group": "C2/c", "property": "electric field gradients and quadrupole couplings", "method": {"name": "r²SCAN+U+rVV10 (U = 1.4 eV on Ti)", "program": "dft", "known_error": "In our tests on 74 crystals, none a known magnet or with a U, 83 quadrupole couplings lay typically 10% from the measured ones, but small ones can be far off, and in four salts with nearly degenerate d orbitals Fe's Mössbauer splittings were mostly 1.6 to 3 times too large."}, "notes": ["The gradients are for atoms at rest. Vzz is the tensor's principal value of largest size. A coupling is the size of eQVzz/h, for the isotope's tabulated quadrupole moment Q (Stone, IAEA, INDC(NDS)-0833, 2021). A site's number counts its element's sites in the structure's order.", "The gradients are those of the magnetic state, whose order, uneven filling of the orbitals or slight distortion can give a site a gradient or an asymmetry that the structure's symmetry forbids. Where it makes a site's atoms differ, the largest is given. An NQR line leaves out the hyperfine field of that order, which would split it.", "The remaining notes are on the crystal's structure and ground state.", "In our tests on five chlorides and bromides, the gap in r²SCAN with a U was up to 1.5 eV too narrow.", "r²SCAN+U+rVV10 can choose the wrong magnetic order, or give one to a crystal that really has none.", "A U can give moments to a compound with one d electron that really has none, as it does the metal SrVO₃, and VO₂, whose ions really pair."], "caution": "Some of these results are doubtful; see the notes after them.", "values": {"sites": {"K": {"Vzz_1e21_V_per_m2": -1.46, "asymmetry": 0.99, "isotope": "39K", "quadrupole_coupling_size_MHz": 2.14, "highest_NQR_line_MHz": 1.23}, "Ti": {"Vzz_1e21_V_per_m2": 7.59, "asymmetry": 0.44, "isotope": "49Ti", "quadrupole_coupling_size_MHz": 45.4, "highest_NQR_line_MHz": 9.53}, "Cl1": {"Vzz_1e21_V_per_m2": -6.87, "asymmetry": 0.47, "Vzz_axis": "at 88° to its shortest bond (to Ti)", "isotope": "35Cl", "quadrupole_coupling_size_MHz": 13.6, "highest_NQR_line_MHz": 7.03}, "Cl2": {"Vzz_1e21_V_per_m2": 7.71, "asymmetry": 0.27, "Vzz_axis": "towards a neighbouring Ti", "isotope": "35Cl", "quadrupole_coupling_size_MHz": 15.2, "highest_NQR_line_MHz": 7.71}}}, "structure": {"cell": {"a": 9.472, "b": 13.666, "c": 6.376, "beta": 112.29}, "sites": [["K", "4e", 0, 0.2278, 0.25], ["Ti", "4e", 0, 0.5689, 0.25], ["Cl", "8f", 0.1512, 0.4364, 0.1663], ["Cl", "8f", 0.1741, 0.3151, 0.7164]], "relaxed_in": "r²SCAN+U+rVV10 (U = 1.4 eV on Ti)", "starting_structure": "a calculated one from the Alexandria database"}, "ground_state": {"method": "r²SCAN+U+rVV10", "program": "dft", "energy_above_hull_meV_per_atom": 44, "magnetic_order": "ferromagnetic", "kind_of_order_is_decided_in_this_method": false}, "notes_on_the_results": {"notes": ["By Löwdin's projections, Cl1's p orbital along the axis of Vzz holds 1.92 electrons, and the two across it 1.80 each on average; Cl2's p orbital along the axis of Vzz holds 1.77 electrons, and the two across it 1.91 each on average. These counts move charge from anions to cations, so they compare only between sites with like neighbours, and to about 0.03 electron. In our tests an imbalance of under 0.2 electron followed the gradient poorly.", "Where the asymmetry is near 1, Vzz's sign and axis say little.", "The remaining notes are on the crystal's structure and ground state.", "The magnetic order is undecided, since the lowest states are too close to rank with confidence.", "The gap depends on the order: in r²SCAN+U+rVV10 and on the same k-points, another state, with opposed spins and no net moment, has a gap that is 0.05 eV wider.", "The electrons with a U may settle in several states, and this is the lowest that a search found in this cell."]}, "run_times": {"this_property": ["r²SCAN+U+rVV10 single point with electric field gradients (12 atoms, 128 k-points, spin-polarised): 41 s on 16 vCPUs (Intel Xeon).", "r²SCAN+U+rVV10 single point (12 atoms, 128 k-points, spin-polarised): 24 s on 16 vCPUs (AMD EPYC).", "Together these used 17 vCPU-minutes."]}}